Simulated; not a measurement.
{"formula": "LaZn3Ge", "space_group": "Cmcm", "property": "electric field gradients and quadrupole couplings", "method": {"name": "r²SCAN", "program": "dft", "known_error": "In our tests on 74 crystals, 83 quadrupole couplings of various elements lay typically 10% from the measured ones, and within 25% four times in five, though small ones can be far off."}, "notes": ["The gradients are for atoms at rest. Vzz is the tensor's principal value of largest size. A coupling is the size of eQVzz/h, for the isotope's tabulated quadrupole moment Q (Stone, IAEA, INDC(NDS)-0833, 2021). A site's number counts its element's sites in the structure's order."], "caution": "Some of these results are doubtful; see the notes after them.", "structure": {"cell": {"a": 6.079, "b": 10.53, "c": 6.001}, "sites": [["La", "4c", 0, 0.2486, 0.25], ["Zn", "4c", 0, 0.8736, 0.25], ["Zn", "8e", 0.2497, 0, 0], ["Ge", "4c", 0, 0.6373, 0.25]], "relaxed_in": "r²SCAN", "starting_structure": "a calculated one from the Alexandria database"}, "values": {"sites": {"La": {"Vzz_1e21_V_per_m2": 5.64, "asymmetry": 0.04, "Vzz_axis": "along b", "isotope": "139La", "quadrupole_coupling_size_MHz": 28.1, "highest_NQR_line_MHz": 6.02}, "Zn1": {"Vzz_1e21_V_per_m2": 1.81, "asymmetry": 0.91, "isotope": "67Zn", "quadrupole_coupling_size_MHz": 5.34, "highest_NQR_line_MHz": 1.43}, "Zn2": {"Vzz_1e21_V_per_m2": -3.46, "asymmetry": 0.08, "isotope": "67Zn", "quadrupole_coupling_size_MHz": 10.2, "highest_NQR_line_MHz": 3.06}, "Ge": {"Vzz_1e21_V_per_m2": -2.02, "asymmetry": 0.97, "isotope": "73Ge", "quadrupole_coupling_size_MHz": 9.57, "highest_NQR_line_MHz": 1.46}}}, "ground_state": {"method": "r²SCAN", "program": "dft", "energy_above_hull_meV_per_atom": 0, "magnetic_order": "none"}, "notes_on_the_results": {"notes": ["At Zn1, Zn2 and Ge, a coarser mesh of k-points may change the gradient by up to a quarter, or by 0.04 × 10²¹ V/m² where it is small.", "Where the asymmetry is near 1, Vzz's sign and axis say little."]}, "run_times": {"this_property": ["r²SCAN single point with electric field gradients, 2 runs (10 atoms): 17 s (972 k-points) and 32 s (2,160 k-points) on 16 vCPUs (AMD EPYC)."]}}